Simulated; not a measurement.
{"formula": "BaY2Mo4O16", "space_group": "C2/c", "property": "relaxed structure and formation energy", "method": {"name": "r²SCAN", "program": "dft", "known_error": "On oxides and halides in our tests, it missed measured formation enthalpies by 0.07 eV per atom and volumes by 1% on average. Its competing phases and elements may have used any of our builds. Put on one zero, their energies agreed within 0.13 meV per atom in nine of ten, but about one magnetic run in fifty ended in another state."}, "notes": ["A learned potential took the relaxation's first steps, and DFT finished it. No distortion of lower symmetry was looked for, except any that an order of spins or orbitals brings, so the crystal may be unstable against one.", "The hull is built from a list of measured and predicted phases of these elements, in the same method. Most of those were relaxed by a learned potential and then loosely by DFT, which in a few left the potential's cell as it was.", "In our tests the cohesive energies of 22 transition metals missed by 0.4 eV per atom on average, and a compound carries its elements' errors in proportion.", "A label such as Mo1 counts that element's sites, in the structure's order.", "The formation energy is relative to bcc Ba, hcp Y (ferromagnetic in r²SCAN, unlike the real metal; the moments lower that metal by about 40 meV per Y atom), bcc Mo and O₂ molecules.", "Our list of phases has no other structure of this formula, so none was compared.", "The relaxed crystal is itself among the listed phases, one from the Materials Project.", "In a wide-gap oxide of Ti, V, Nb, Ta, Mo or W, the gap in r²SCAN is typically 0 to 15% below the measured edge of absorption, by our tests."], "structure": {"cell": {"a": 5.221, "b": 12.543, "c": 19.461, "beta": 91.94}, "sites": [["Ba", "4e", 0, 0.0325, 0.25], ["Y", "8f", 0.0026, 0.148, 0.4682], ["Mo", "8f", 0.0017, 0.2573, 0.8528], ["Mo", "8f", 0.013, 0.441, 0.0907], ["O", "8f", 0.1221, 0.4168, 0.3319], ["O", "8f", 0.1311, 0.1361, 0.828], ["O", "8f", 0.1601, 0.3301, 0.0439], ["O", "8f", 0.1718, 0.2387, 0.567], ["O", "8f", 0.2077, 0.3028, 0.7109], ["O", "8f", 0.229, 0.4514, 0.6024], ["O", "8f", 0.238, 0.1508, 0.1323], ["O", "8f", 0.2435, 0.0175, 0.535]], "relaxed_in": "r²SCAN", "before_relaxation": {"source": "a calculated one from the Materials Project", "space_group": "C2/c", "cell": {"a": 5.324, "b": 12.771, "c": 19.632, "beta": 91.39}, "sites": [["Ba", "4e", 0, 0.0313, 0.25], ["Y", "8f", 0.0022, 0.1487, 0.4679], ["Mo", "8f", 0.0036, 0.2601, 0.8521], ["Mo", "8f", 0.0124, 0.4416, 0.0901], ["O", "8f", 0.1185, 0.4178, 0.331], ["O", "8f", 0.1269, 0.1385, 0.8261], ["O", "8f", 0.1587, 0.3295, 0.0439], ["O", "8f", 0.1682, 0.2408, 0.5665], ["O", "8f", 0.2077, 0.3062, 0.7112], ["O", "8f", 0.232, 0.4521, 0.6019], ["O", "8f", 0.2343, 0.1493, 0.1324], ["O", "8f", 0.2421, 0.0173, 0.5351]]}}, "values": {"formation_energy_eV_per_atom": -2.743, "energy_above_hull_meV_per_atom": 0, "cohesive_energy_eV_per_atom": 6.15, "band_gap_eV": 3.67, "gap_is_direct": true, "least_direct_gap_eV": 3.67, "density_g_per_cm3": 4.98, "volume_Å3_per_atom": 13.84, "magnetic_order": "none", "dimensions_of_bonding": 3, "is_polar": false, "nearest_neighbours_Å": {"Mo–O": 1.71, "Y–O": 2.29, "Ba–O": 2.66}, "neighbours": {"Ba": "10 O at 2.66 to 3.17 Å", "Y": "8 O at 2.29 to 2.45 Å [YO₈ triangular dodecahedron]", "Mo1 and Mo2": "4 O at 1.71 to 1.85 Å [MoO₄ tetrahedron, angles 104 to 119°]", "O1, O2 and O5": "1 Mo at 1.71 to 1.74 Å and 1 Ba at 2.66 to 2.96 Å", "O3, O4 and O8": "1 Mo at 1.82 to 1.85 Å and 2 Y at 2.34 to 2.45 Å", "O6 and O7": "1 Mo at 1.77 to 1.80 Å, 1 Y at 2.29 to 2.35 Å and 1 Ba at 3.03 to 3.17 Å"}, "shortest_distances_of_other_pairs_Å": {"Y–Mo": 3.59, "Mo–Mo": 3.69, "Y–Y": 3.81}, "lowest_mixture_of_other_formulas": [{"formula": "Y2Mo3O12", "space_group": "C2/c", "share_of_atoms": 0.739, "formation_energy_eV_per_atom": -2.729, "structure_is_by_analogy": true}, {"formula": "BaMoO4", "space_group": "I4_1/a", "share_of_atoms": 0.261, "formation_energy_eV_per_atom": -2.761, "structure_is_from": "the Materials Project"}], "energy_above_that_mixture_meV_per_atom": -5}, "notes_on_the_results": {"notes": ["Through its 10 O, Ba shares edges with 2 Y, and corners with 10 Mo. Through its 8 O, Y shares edges with 1 Ba and 3 Y, and corners with 8 Mo. Through its 4 O, Mo1 shares corners with 3 Ba and 3 Y. Through its 4 O, Mo2 shares corners with 2 Ba and 5 Y.", "No moments survive from a start with parallel spins.", "The band gap is direct, at Γ."]}, "run_times": {"relaxation_and_ground_state": ["The learned potential PET-MAD, first guess at the structure, which DFT may not use (46 atoms): 23 s on 4 vCPUs (AMD EPYC).", "r²SCAN single point, 2 runs (46 atoms): 13 s (24 k-points, spin-polarised) and 32 s (75 k-points) on 16 vCPUs.", "r²SCAN relaxation (46 atoms, 24 k-points, 6 steps): 14 s on 16 vCPUs (AMD EPYC).", "r²SCAN single point with band energies, 2 runs (46 atoms, 24 k-points): 11 s (bands at 18 k-points) and 51 s (bands at 49 k-points) on 16 vCPUs.", "Together these used 34 vCPU-minutes."]}}